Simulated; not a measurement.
{"formula": "SrBi2Ta2O9", "space_group": "Cmc2_1", "property": "a dopant's or impurity's charge states, levels and formation energy", "of": {"defect": "Pb on Bi's site"}, "series": ["Guests on Bi's site in SrBi2Ta2O9 (Cmc2_1)", "Pb on Bi's site in different crystals"], "results": {"r²SCAN": {"method": {"name": "r²SCAN supercell at one k-point, searched from several starting structures in PBEsol, corrected for its size, and set against HSE06's band edges, with the energies of the states that are stable or nearly so from a larger supercell of 252 atoms", "program": "VASP 6.6.1 for the supercells and the alignment of the band edges, and our DFT code for the host's permittivities, gap in HSE06 and competing phases, with our own scripts for the search, the relaxations and the size correction", "known_error": "As it's run here, 23 levels of single acceptors were 0.20 eV from measured ones on average, or 48% of their mean depth, and mostly too deep. It gave no value for 1 more, which may be the harder ones. The tests of the method as it's run here weren't blind: the calculation, and our rules for which values count, were refined after results on those cases had been seen, though nothing was fitted to them. With earlier builds and no larger supercell, a blind test missed our pass mark on 15 acceptors, whose depths were 0.20 eV from measured ones on average (75% of the mean depth), and mostly too large. Formation energies were checked only for 8 interstitial 3d metals in Si, and were 0.43 eV (16%) from measured ones on average, and mostly too low.", "formation_energies": "They are VASP's, all lowered by 0.06 eV, which is our DFT code's difference from it on single points at a charge of −1, each with its own elements. That is because VASP's PAW files here are lighter."}, "values": {"host_band_gap_in_HSE06_eV": 3.77, "stable_charges": [1, -1], "transition_levels": [{"charges": "+1/-1", "above_valence_band_eV": 1.22, "below_conduction_band_eV": 2.55}], "formation_energy_with_fermi_level_at_valence_band_top_eV": {"+1": -0.25, "0": 1.17, "-1": 2.18}, "formation_energy_with_fermi_level_in_mid_gap_eV": 0.29, "growth_for_these_energies": {"favours_the_defect": "most", "chemical_potentials_from_elements_at_0_K_eV": {"Pb": -1.39, "Bi": -1.67}, "in_equilibrium_with": ["O₂ gas at 1000 K and 1 bar", "solid PbO from the Materials Project", "solid Pb₁₄Ta₁₀O₃₉ (structure by analogy)", "solid Sr₂Ta₂O₇ from the Materials Project"]}, "capture_of_a_carrier": {"charge_before": 0, "captures": "electron", "zero_phonon_line_eV": 2.76, "relaxation_energy_eV": 1.03, "mean_phonon_energy_meV": 53, "huang_rhys_factor": 19.5, "classical_barrier_to_nonradiative_capture_eV": 0.73, "emission_peak_if_radiative_eV": 1.73, "emission_width_at_300_K_eV": 0.62}}, "bader_charges": {"method": "Bader's partition of r²SCAN's density in our DFT code, on VASP's structures and spins, in units of e. They are usually much smaller than formal charges.", "by_the_cell's_charge": {"+1": {"guest": 2.09, "atom_that_it_replaces": 1.98, "nearest_neighbours": [{"element": "O", "count": 6, "mean_charge": -1.17, "in_the_perfect_crystal": -1.23}]}, "−1": {"guest": 1.42, "atom_that_it_replaces": 1.98, "nearest_neighbours": [{"element": "O", "count": 6, "mean_charge": -1.23, "in_the_perfect_crystal": -1.23}]}}}, "second_code": {"method": "Our DFT code repeated the stable states in r²SCAN as single points on VASP's structures and spins, with its own PAW files and its own energies of the elements. It then searched each for a lower electronic state, with the spin free and the atoms held. The structures, the band edges, any change in a larger supercell and any hydrogen-like estimate are taken from the first calculation, so those aren't checked.", "levels_above_valence_band": {"(+1/−1)": {"VASP_eV": 1.22, "dft_eV": 1.22, "difference_as_percent_of_the_gap": 0.1}}, "formation_energy_from_the_elements_in_mid_gap": {"VASP_eV": 0.63, "dft_eV": 0.57, "difference_as_percent": -9.7}, "search_by_charge": {"+1": "It found no state more than 0.05 eV lower.", "−1": "It found no state more than 0.05 eV lower."}}, "g0w0": {"method": "Our DFT code ran G₀W₀ from r²SCAN, without spin–orbit coupling, on the host's own cell, with a k-mesh of 5×5×2, and on the defect's closed shells, with the supercell's 112 sites and one k-point. A closed shell's quasiparticle gives the level with the atoms held, and our own code corrects that for the cell's size, taking its charge as a point. VASP's energy of the relaxation that follows is added where an electron leaves, and subtracted where one arrives. A level that takes several electrons at once is the mean of its steps. These levels weren't converged in the cell's size or checked against measurements, and a d or f level can depend strongly on the functional from which G₀W₀ starts.", "host's_gap_eV": 4.11, "levels": {"(+1/−1)": {"r²SCAN's_level_as_percent_of_HSE06's_gap": 32, "G₀W₀'s_level_above_its_valence_band_eV": 1.08, "as_percent_of_its_gap": 26, "steps": [{"from_charge": 1, "to_charge": 0, "G₀W₀'s_level_with_the_atoms_held_eV": 2.64, "r²SCAN's_relaxation_energy_eV": 1.19, "change_in_a_larger_supercell_eV": -0.02}, {"from_charge": -1, "to_charge": 0, "G₀W₀'s_level_with_the_atoms_held_eV": 0.12, "r²SCAN's_relaxation_energy_eV": 0.65, "change_in_a_larger_supercell_eV": -0.03}]}}}}, "HSE06": {"method": {"name": "HSE06 supercell at one k-point, with the atoms relaxed from where r²SCAN left them after a search in PBEsol, and also from where the other hybrid did, and corrected for its size, with r²SCAN's changes of energy in a larger supercell of 252 atoms", "program": "Our DFT code, after the semilocal runs in VASP 6.6.1, with our own scripts for the search, the relaxations and the size correction", "known_error": "As it's run here, 22 levels of single acceptors were 0.12 eV from measured ones on average, or 29% of their mean depth. It gave no value for 2 more, which may be the harder ones. The tests of the method as it's run here weren't blind: the calculation, and our rules for which values count, were refined after results on those cases had been seen, though nothing was fitted to them."}, "values": {"host_band_gap_eV": 3.76, "stable_charges": [1, -1], "transition_levels": [{"charges": "+1/-1", "above_valence_band_eV": 1.21, "below_conduction_band_eV": 2.55}]}}, "DD-RSH-CAM": {"method": {"name": "DD-RSH-CAM supercell at one k-point, with the atoms relaxed from where r²SCAN left them after a search in PBEsol, and also from where the other hybrid did, and corrected for its size, with r²SCAN's changes of energy in a larger supercell of 252 atoms", "program": "Our DFT code, after the semilocal runs in VASP 6.6.1, with our own scripts for the search, the relaxations and the size correction", "known_error": "As it's run here, 20 levels of single acceptors were 0.53 eV from measured ones on average, or 122% of their mean depth, and mostly too deep. We count that as a miss. It gave no value for 4 more, which may be the harder ones. The tests of the method as it's run here weren't blind: the calculation, and our rules for which values count, were refined after results on those cases had been seen, though nothing was fitted to them."}, "values": {"host_band_gap_eV": 4.43, "stable_charges": [1, -1], "transition_levels": [{"charges": "+1/-1", "above_valence_band_eV": 1.68, "below_conduction_band_eV": 2.76}]}}}, "agreement": "The functionals r²SCAN, HSE06 and DD-RSH-CAM agree that this defect can turn positive (a donor level) or negative (an acceptor level), and that it is stable at a charge of +1 and −1. A level counts here however deep it is, and needn't dope the crystal. The one level that can be compared is (+1/−1): r²SCAN, HSE06 and DD-RSH-CAM put it 32%, 32% and 38% of the way up their gaps, and differ by 6% of the gap. These results aren't independent: the hybrids start from r²SCAN's structures and spins, or from each other's, and try no other charge, and r²SCAN takes HSE06's band edges.", "formation_energy_from_the_elements_in_mid_gap": {"about": "The guest comes from its element at 0 K, and any atom that it replaces returns to its own, so no compound limits their chemical potentials. The Fermi level is in the middle of HSE06's gap, and each method has its own lowest charge there. The elements have r²SCAN's structures and magnetic orders in each method, but for weak moments and moves worth under 0.05 eV, and any change that r²SCAN found in a larger supercell is added in each. Unless it's noted otherwise, the r²SCAN and rev-vdW-DF2 values are VASP's, shifted by our DFT code's difference from it on single points in r²SCAN. The HSE06 value comes from the same code and supercells as its levels, with no dispersion forces. The rev-vdW-DF2 value comes from single points in VASP on r²SCAN's structures and spins, at each charge within 0.5 eV of the lowest in r²SCAN. HSE06's and rev-vdW-DF2's formation energies haven't been checked against measurements.", "r²SCAN": {"program": "VASP, shifted towards our DFT code", "charge": -1, "energy_eV": 0.57}, "HSE06": {"program": "our DFT code", "charge": -1, "energy_eV": 0.68, "by_charge_with_fermi_level_at_valence_band_top_eV": {"+1": 0.14, "−1": 2.56}}, "rev-vdW-DF2": {"program": "VASP, shifted towards our DFT code", "charge": -1, "energy_eV": 0.66}, "agreement": {"on_the_sign": "they agree", "spread_eV": 0.11, "spread_as_percent_of_the_mean_size": 17}}, "explaining_quantities": {"about": "These are for the first supercell, and the charges that came out stable, except those whose energy is only an estimate. Each functional relaxes from the last one's structure, and stops once it's predicted to gain under 8 meV more (16 in r²SCAN, after its first step), so distances may be a few hundredths of an Å off its own minimum, or still the last one's. One k-point can split bonds that should be equal, by as much as 6% for a soft centre in a narrow gap, and so a splitting of that size doesn't show a real distortion. A guest's move off its site may be false too. Orbitals are Kohn–Sham ones at the supercell's one k-point, which misses the band edges, and count from that functional's own valence-band top with no correction for the cell's charge, so they aren't transition levels. The nearest atoms needn't all be bonded.", "host_band_edges_on_r²SCAN's_structure_with_the_mean_potentials_aligned": {"r²SCAN": {"valence_band_top_eV": 0.0, "conduction_band_bottom_eV": 2.92}, "HSE06": {"valence_band_top_eV": -0.57, "conduction_band_bottom_eV": 3.2}}, "host_static_permittivity_in_r²SCAN_principal_values": [65.8, 75.7, 85.4], "r²SCAN": {"moments_and_shares": "within VASP's atomic spheres", "nearest_atoms_of_the_replaced_atom_Å": {"O": [2.18, 2.27, 2.32, 2.46, 2.53, 2.61]}, "by_charge": {"+1": {"no_atom_moved_in_this_functional": true, "nearest_atoms_Å": {"O": [2.15, 2.2, 2.22, 2.23, 2.31, 2.39]}, "guest_off_its_site_Å": 0.24, "largest_move_of_a_host_atom_Å": 0.33, "the_cell's_moment_μB": 0, "highest_filled_orbital": {"eV": -0.04, "percent_on_the_guest": 0}, "lowest_empty_orbital": {"eV": 1.53, "percent_on_the_guest": 36}}, "-1": {"nearest_atoms_Å": {"O": [2.4, 2.41, 2.47, 2.64, 2.67, 2.7]}, "guest_off_its_site_Å": 0.21, "largest_move_of_a_host_atom_Å": 0.19, "the_cell's_moment_μB": 0, "highest_filled_orbital": {"eV": 0.11, "percent_on_the_guest": 18}, "lowest_empty_orbital": {"eV": 3.23, "percent_on_the_guest": 0}}}}, "HSE06": {"moments_and_shares": "Hirshfeld's and Voronoi's, in our DFT code", "nearest_atoms_of_the_replaced_atom_Å": {"O": [2.13, 2.23, 2.31, 2.39, 2.55]}, "by_charge": {"+1": {"nearest_atoms_Å": {"O": [2.11, 2.11, 2.12, 2.14, 2.26]}, "guest_off_its_site_Å": 0.3, "largest_move_of_a_host_atom_Å": 0.32, "the_cell's_moment_μB": 0, "highest_filled_orbital": {"eV": -0.06, "percent_on_the_guest": 0}, "lowest_empty_orbital": {"eV": 2.71, "percent_on_the_guest": 35}}, "-1": {"nearest_atoms_Å": {"O": [2.37, 2.37, 2.45, 2.6, 2.71, 2.71]}, "guest_off_its_site_Å": 0.19, "largest_move_of_a_host_atom_Å": 0.18, "the_cell's_moment_μB": 0, "highest_filled_orbital": {"eV": 0.18, "percent_on_the_guest": 22}, "lowest_empty_orbital": {"eV": 4.1, "percent_on_the_guest": 0}}}}, "DD-RSH-CAM": {"moments_and_shares": "Hirshfeld's and Voronoi's, in our DFT code", "nearest_atoms_of_the_replaced_atom_Å": {"O": [2.11, 2.2, 2.31, 2.34, 2.57]}, "by_charge": {"+1": {"nearest_atoms_Å": {"O": [2.08, 2.08, 2.09, 2.12, 2.25]}, "guest_off_its_site_Å": 0.32, "largest_move_of_a_host_atom_Å": 0.34, "the_cell's_moment_μB": 0, "highest_filled_orbital": {"eV": -0.04, "percent_on_the_guest": 0}, "lowest_empty_orbital": {"eV": 3.62, "percent_on_the_guest": 36}}, "-1": {"nearest_atoms_Å": {"O": [2.34, 2.35, 2.44, 2.54, 2.73, 2.78]}, "guest_off_its_site_Å": 0.18, "largest_move_of_a_host_atom_Å": 0.17, "the_cell's_moment_μB": 0, "highest_filled_orbital": {"eV": 0.22, "percent_on_the_guest": 27}, "lowest_empty_orbital": {"eV": 4.78, "percent_on_the_guest": 0}}}}}, "structure": {"host": {"relaxed_in": "r²SCAN", "relaxed_by": "our DFT code", "cell": {"a": 25.143, "b": 5.553, "c": 5.558}, "sites": [["Sr", "4a", 0, 0.2478, 0], ["Bi", "8b", 0.1999, 0.2819, 0.0875], ["Ta", "8b", 0.0833, 0.2521, 0.4973], ["O", "4a", 0, 0.2068, 0.4833], ["O", "8b", 0.0675, 0.4914, 0.7453], ["O", "8b", 0.0836, 0.0127, 0.2263], ["O", "8b", 0.1567, 0.317, 0.4776], ["O", "8b", 0.2503, 0.0204, 0.2961]], "starting_structure": "a measured one from the Crystallography Open Database"}, "defect_in_r²SCAN": {"supercell_vectors_Å": [[0.0, 0.0, -11.117], [0.0, 11.105, -5.558], [12.571, -2.776, 0.0]], "the_16_nearest_atoms_from_the_guest_by_charge_Å": {"+1": [["O", 1.21, 1.27, 1.25], ["O", 1.02, -1.55, 1.18], ["O", 1.11, 1.06, -1.6], ["O", -1.26, -0.04, 1.84], ["O", -1.29, 1.81, -0.62], ["O", 0.86, -1.62, -1.53], ["O", 3.39, -0.68, -0.61], ["Bi", -0.12, 2.38, 2.74], ["Bi", 2.39, 2.74, -0.02], ["Bi", 2.26, -0.46, -2.82], ["Bi", 2.26, -2.87, -0.03], ["O", -1.29, 0.1, -3.42], ["Bi", -0.21, 2.32, -2.82], ["Bi", 2.33, -0.43, 2.81], ["O", -3.21, -1.67, 0.72], ["O", -1.3, -3.51, -0.63]], "-1": [["O", 1.44, 1.39, 1.33], ["O", 1.39, -1.45, 1.32], ["O", 1.46, 1.27, -1.54], ["O", 1.44, -1.6, -1.53], ["O", -0.94, 0.31, 2.48], ["O", -0.93, 2.47, -0.54], ["O", -2.76, -1.39, 0.9], ["O", -0.93, 0.32, -3.27], ["O", -0.94, -3.25, -0.49], ["O", -3.13, 1.37, 1.0], ["Ta", -2.77, -0.05, 2.41], ["O", -2.76, -1.54, -1.9], ["Bi", 0.16, 2.54, -2.7], ["Bi", 0.15, 2.49, 2.82], ["Bi", 2.67, -2.68, 0.09], ["O", 3.73, -0.46, -0.47]]}}}, "notes": {"on all the methods": ["Charges from +1 to −1 were calculated, in a supercell of 112 atoms whose images lie 11.1 Å apart. There, at one mean-value k-point, away from Γ, VASP relaxed 54 defect structures with PBEsol, and then, with r²SCAN, the best at each charge that the defect held. A relaxation stops, often at its first step in the second functional, once it is predicted to gain under 4 meV more in the first or 8 meV in the second (16 after its first step), and that gain is counted. One that runs out of steps may have up to 50 meV left. The size correction (after Kumagai and Oba) uses a static permittivity of 66 to 85 by axis. Of the structures in PBEsol, 20 began from random distortions, at charges of +1, 0 and −1. Where PBEsol left other forms near the best there, the lowest few were relaxed in r²SCAN too. Next, two in PBEsol began from the best structure of a nearby charge. Last, at +1, 16 in PBEsol began with two of the host's O atoms joined. That stage found no clearly lower state that is counted.", "Spin–orbit coupling is left out, and could move a level in the 6p shell of Pb by half an eV or more, though hardly one in its 6s shell.", "Only the nearest neighbours are listed, so longer bonds may be left out.", "Every value leaves out spin–orbit coupling, which in r²SCAN narrows the host's gap by 0.02 eV (1%).", "The host was relaxed with its symmetry kept. On a coarser k-mesh that both codes took, VASP's gap with the supercell's PAW files differs from our DFT code's in HSE06 by −0.061 eV (−1.6%), and in DD-RSH-CAM by −0.062 eV (−1.4%). The conduction-band bottom is set by our DFT code's gap, so depths below it from VASP's cells would change by as much against VASP's own.", "DD-RSH-CAM's share of exact exchange comes from the electronic permittivity in r²SCAN, and wasn't made self-consistent. Fitted to the screening in the random-phase approximation on r²SCAN's bands, its inverse range is 1.40 Å⁻¹.", "The search can still miss a lower structure. In 91 settled defects of a random sample, twelve further random starting structures at each charge that they held lowered the least energy at some Fermi level by over 0.1 eV in 11, in r²SCAN's first supercell. The median of those falls was 0.4 eV (17% of the gap), and the largest 1.9 eV. Counting unstable charges too, 27 of 424 states fell by over 0.1 eV. This record's values include no such further random structures.", "To scale any error here, 0.1 eV is 2.7% of this crystal's gap in HSE06. The tests and other runs of ours that the methods' notes cite mostly used earlier builds of the programs."], "on r²SCAN": ["Aligned by the mean electrostatic potential, HSE06's valence-band top lies 0.57 eV below r²SCAN's, and its conduction-band bottom 0.28 eV above r²SCAN's, whose gap is 2.92 eV with the supercell's settings. Unless it is said below, a deep level stays put while those edges move, so its depth changes by that edge's shift.", "With r²SCAN, VASP also relaxed the states that are stable or nearly so in a larger supercell, of 252 atoms whose images lie 15.1 Å apart, and corrected them likewise. That changed their energies by +0.02 eV at +1, 0.00 eV at 0, 0.00 eV at 0 with the hole trapped and −0.03 eV at −1. The results include those changes, while the structures and the relaxation that follows a capture are the first cell's. Any other charge takes the change of the nearest one that was repeated without a trapped carrier. Counting from the valence-band top, the first cell alone gave (+1/−1) at 1.24 eV.", "The level (+1/−1) takes more than one electron at once (negative U), and there the charge 0 lies 0.20 eV higher.", "At a charge of −1, it has 6 O at 2.40 to 2.70 Å, where Bi had 6 O at 2.16 to 2.65 Å. At a charge of +1, it has 6 O at 2.15 to 2.39 Å, where Bi had 5 O at 2.16 to 2.55 Å.", "At a charge of 0 the defect can capture an electron from the conduction-band bottom, which frees 2.76 eV. The atoms then move, by 4.8 amu^½ Å in mass-weighted distance, and give 1.03 eV to phonons, so the emission peaks at 1.73 eV. Of that relaxation, 0.31 eV is the correction for the cell's size, mostly for the ions' polarisation beyond it. The motion and its forces are only those within the cell. By the forces that set off that motion, the phonons' mean energy is 53 meV, and so the Huang–Rhys factor is 20. That makes the band 0.55 eV wide at half its height in the cold, and 0.62 eV at 300 K. The two states' parabolas cross 0.73 eV up, which is the classical barrier to capture without light. Any error in HSE06's gap passes into these energies. This capture is at the level (0/−1), 1.01 eV above the valence-band top and 2.76 eV below the conduction-band bottom. That isn't among the levels above, since the state at a charge of 0 misses being stable by 0.20 eV where it comes nearest. In that state, with one unpaired electron and 66% of the atoms' spin on one Pb and three O, it has 6 O at 2.24 to 2.59 Å, where Bi had 6 O at 2.16 to 2.65 Å. Stiff modes rule the phonons' mean energy, so the Huang–Rhys factor is a lower bound. In our tests of an earlier version of this method in GaN, emission peaks were 0.15 to 0.9 eV too low, or 4 to 26% of its gap.", "O₂ is taken as no richer than at 1000 K and 1 bar, and all else is at 0 K. With the Fermi level less than 0.25 eV above the valence-band top, or less than 1.59 eV below the conduction-band bottom, its energy is below zero, so it would form until it had pushed the Fermi level back.", "In such a compound of Bi and Ta, HSE06's gap may be too wide as well as too narrow, and the levels' depths err with it. The edges' error also passes into the formation energies of charged states, and of those with a shallow or localised carrier.", "The chemical potentials rest on energies at 0 K in r²SCAN, by our DFT code, of the elements, the host and any competing phases, each relaxed within its symmetry and searched for lower magnetic states in small cells. Those phases were picked from lists of known and predicted crystals by earlier calculations and learned potentials' estimates, so one may have been missed. Unmeasured cells that seem to be only the host with a little of the guest weren't counted.", "The potentials depend on a compound of which our lists have no measured structure. If it isn't really so stable, the defect would usually cost less."], "on HSE06": ["Our DFT code then relaxed the perfect cell and five of the defect's structures in HSE06, on the same lattice. The perfect cell's atoms moved by up to 0.07 Å, which gained 0.29 eV, and the defect's structures were given the same moves beforehand. The valence-band top and the gap of 3.76 eV are HSE06's by our DFT code for the crystal's own cell, whose atoms were relaxed likewise, but on a k-mesh and with its symmetry kept. That narrowed the gap by 0.01 eV.", "At each structure's end our DFT code searched for a lower electronic state, with the net spin free. The atoms were held in that search, so it can miss a state that is lower only once they have moved. For the states that count it found none more than 0.03 eV lower.", "At a charge of +1 the defect was also relaxed from the structure and spin that it has in DD-RSH-CAM, which gave the state that counts, whose gain on relaxing is from there.", "With r²SCAN, VASP also relaxed the states that are stable or nearly so in a larger supercell, of 252 atoms whose images lie 15.1 Å apart, and corrected them likewise. That changed their energies by +0.02 eV at +1, 0.00 eV at 0 and −0.03 eV at −1. HSE06 wasn't run in that cell, and its energies at those charges are given the same changes. Any other charge takes the change of the nearest one that was repeated without a trapped carrier. Where its own hole is spread and not trapped, that state takes the change of the one without it.", "As the Fermi level rises through the gap, the defect's charge goes from +1 to −1. (+1/−1) lies 1.21 eV above the valence-band top and 2.55 eV below the conduction-band bottom. It takes more than one electron at once (negative U), and there the charge 0 lies 0.30 eV higher.", "Counting from the valence-band top, the study from r²SCAN's energies, in HSE06's gap of 3.77 eV on r²SCAN's structure, has (+1/−1) at 1.21 eV.", "At a charge of −1, it has 6 O at 2.37 to 2.71 Å, where Bi had 6 O at 2.12 to 2.77 Å. At a charge of +1, it has 5 O at 2.11 to 2.26 Å, where Bi had 5 O at 2.12 to 2.57 Å, and lies 0.3 Å off the site.", "The defect's own relaxation in HSE06 gained 0.04 eV at +1, 0.02 eV at 0 and 0.02 eV at −1.", "The following capture's numbers are only for information, and aren't settled, since one of its two states isn't counted as stable. At a charge of 0 the defect can capture an electron from the conduction-band bottom, which frees 2.85 eV. The atoms then move, by 5.2 amu^½ Å in mass-weighted distance, and give 1.25 eV to phonons, so the emission peaks at 1.60 eV. Of that relaxation, 0.32 eV is the correction for the cell's size, mostly for the ions' polarisation beyond it. The motion and its forces are only those within the cell. By the forces that set off that motion, the phonons' mean energy is 56 meV, and so the Huang–Rhys factor is 22. That makes the band 0.62 eV wide at half its height in the cold, and 0.70 eV at 300 K. The two states' parabolas cross 0.51 eV up, which is the classical barrier to capture without light. Any error in HSE06's gap passes into these energies. This capture is at the level (0/−1), 0.90 eV above the valence-band top and 2.85 eV below the conduction-band bottom. That isn't among the levels above, since the state at a charge of 0 misses being stable by 0.30 eV where it comes nearest. In that state, with one unpaired electron and 63% of the atoms' spin on one Pb and two O, it has 5 O at 2.20 to 2.49 Å, where Bi had 5 O at 2.12 to 2.57 Å.", "In such a compound of Bi and Ta, HSE06's gap may be too wide as well as too narrow, and the levels' depths err with it."], "on DD-RSH-CAM": ["Our DFT code then relaxed the perfect cell and five of the defect's structures in DD-RSH-CAM, on the same lattice. The perfect cell's atoms moved by up to 0.13 Å, which gained 1.06 eV, and the defect's structures were given the same moves beforehand. The valence-band top and the gap of 4.43 eV are DD-RSH-CAM's by our DFT code for the crystal's own cell, whose atoms were relaxed likewise, but on a k-mesh and with its symmetry kept. That narrowed the gap by 0.03 eV. DD-RSH-CAM's share of exact exchange falls from 100% at short range to 19% at long range, which is the inverse of the crystal's electronic permittivity, and is half way between at 0.3 Å. Where a band edge is made of d levels whose shell isn't full, DD-RSH-CAM's gap can be far too wide: by 1 to 3 eV in the monoxides from MnO to NiO (Liu et al., 2020, J. Phys.: Condens. Matter 32, 015502). In our tests it is 0.7 eV too wide in TiO₂, whose shell is empty, and in LiCoO₂, whose cobalt has no moment, it is 6.5 eV where HSE06 gives 4.2.", "At each structure's end our DFT code searched for a lower electronic state, with the net spin free. The atoms were held in that search, so it can miss a state that is lower only once they have moved. For the states that count it found none more than 0.03 eV lower.", "At a charge of +1 the defect was also relaxed from the structure and spin that it has in HSE06, which gave no clearly lower state that it holds tightly.", "With r²SCAN, VASP also relaxed the states that are stable or nearly so in a larger supercell, of 252 atoms whose images lie 15.1 Å apart, and corrected them likewise. That changed their energies by +0.02 eV at +1, 0.00 eV at 0 and −0.03 eV at −1. DD-RSH-CAM wasn't run in that cell, and its energies at those charges are given the same changes. Any other charge takes the change of the nearest one that was repeated without a trapped carrier. Where its own hole is spread and not trapped, that state takes the change of the one without it.", "As the Fermi level rises through the gap, the defect's charge goes from +1 to −1. (+1/−1) lies 1.68 eV above the valence-band top and 2.76 eV below the conduction-band bottom. It takes more than one electron at once (negative U), and there the charge 0 lies 0.30 eV higher.", "Counting from the valence-band top, the study from r²SCAN's energies, in HSE06's gap of 3.8 eV, has (+1/−1) at 1.21 eV. That puts (+1/−1) 2.55 eV below HSE06's conduction-band bottom.", "At a charge of −1, it has 6 O at 2.34 to 2.78 Å, where Bi had 6 O at 2.09 to 2.86 Å. At a charge of +1, it has 5 O at 2.08 to 2.25 Å, where Bi had 4 O at 2.09 to 2.32 Å, and lies 0.3 Å off the site.", "The defect's own relaxation in DD-RSH-CAM gained 0.23 eV at +1, 0.05 eV at 0 and 0.04 eV at −1.", "The following capture's numbers are only for information, and aren't settled, since one of its two states isn't counted as stable. At a charge of 0 the defect can capture an electron from the conduction-band bottom, which frees 3.06 eV. The atoms then move, by 5.1 amu^½ Å in mass-weighted distance, and give 1.28 eV to phonons, so the emission peaks at 1.78 eV. Of that relaxation, 0.32 eV is the correction for the cell's size, mostly for the ions' polarisation beyond it. The motion and its forces are only those within the cell. By the forces that set off that motion, the phonons' mean energy is 58 meV, and so the Huang–Rhys factor is 22. That makes the band 0.64 eV wide at half its height in the cold, and 0.71 eV at 300 K. The two states' parabolas cross 0.61 eV up, which is the classical barrier to capture without light. Any error in DD-RSH-CAM's gap passes into these energies. This capture is at the level (0/−1), 1.37 eV above the valence-band top and 3.06 eV below the conduction-band bottom. That isn't among the levels above, since the state at a charge of 0 misses being stable by 0.30 eV where it comes nearest. In that state, with one unpaired electron and 68% of the atoms' spin on one Pb and two O, it has 5 O at 2.18 to 2.52 Å, where Bi had 5 O at 2.09 to 2.59 Å."]}, "run_times": ["HSE06 single point, with a search for lower states, in our DFT code, 2 runs (112 atoms): 715 to 852 s each on 8 vCPUs (AMD EPYC, Intel Xeon).", "HSE06 relaxation, with a search for lower states, in our DFT code, 6 runs (112 atoms): 1,200 to 9,913 s each on 8 vCPUs (AMD EPYC, Intel Xeon).", "HSE06 band edges of the host in our DFT code (28 atoms): 61 s on 16 vCPUs (AMD EPYC).", "HSE06 relaxation of the host's own cell in our DFT code (28 atoms): 318 s on 8 vCPUs (AMD EPYC).", "HSE06 band edges of the host in our DFT code (28 atoms): 111 s on 8 vCPUs (AMD EPYC).", "DD-RSH-CAM single point, with a search for lower states, in our DFT code, 2 runs (112 atoms): 987 to 1,713 s each on 8 vCPUs (AMD EPYC).", "DD-RSH-CAM relaxation, with a search for lower states, in our DFT code, 6 runs (112 atoms): 2,359 to 14,262 s each on 8 vCPUs (AMD EPYC, Intel Xeon).", "DD-RSH-CAM band edges of the host in our DFT code (28 atoms): 129 s on 16 vCPUs (AMD EPYC).", "DD-RSH-CAM relaxation of the host's own cell in our DFT code (28 atoms): 524 s on 8 vCPUs (AMD EPYC).", "DD-RSH-CAM band edges of the host in our DFT code (28 atoms): 783 s on 8 vCPUs (Intel Xeon).", "HSE06 single point of a reference in our DFT code, 2 runs (1 to 2 atoms): 18 to 30 s each on 8 vCPUs (AMD EPYC).", "r²SCAN single point, with a search for lower states, in our DFT code, 3 runs (112 atoms): 150 to 195 s each on 8 vCPUs (AMD EPYC).", "r²SCAN single point of a reference in our DFT code, 2 runs (1 to 2 atoms): 4 to 5 s each on 8 vCPUs (AMD EPYC).", "G₀W₀ of the host in our DFT code (28 atoms): 226 s on 16 vCPUs (AMD EPYC).", "G₀W₀ of a doped supercell in our DFT code, 2 runs (112 atoms): 172 to 324 s each on 16 vCPUs (AMD EPYC, Intel Xeon)."]}